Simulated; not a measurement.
{"material": "amorphous Al₇₁Ge₂₁Si₈ oxide", "family": "silicate glasses and oxynitrides", "design": {"base": "Al", "second": "Si", "second_percent": 8, "third": "Ge", "third_percent": 21, "fourth": null, "fourth_percent": 0, "nitrogen": 0}, "nominal_atomic_percent": {"Al": 26.84, "Ge": 7.94, "O": 62.19, "Si": 3.02}, "method": "One cell of this glass, which learned potentials quenched from the melt and DFT then relaxed. One cell's values scatter about the glass's. Springs kept the hot anions from pairing. So fast a quench leaves more disorder than a real glass has, and the composition may really crystallise or unmix. VASP then calculated the cells in r²SCAN+rVV10 at one k-point, without spin. A cell counts as relaxed if no force is over 0.15 eV/Å. A learned potential proposes how the ions follow a strain or a field, and directions in which it slides are pinned. That can leave one cell's modulus a fifth too high. The moduli are Voigt's averages, an upper bound. Neighbours are counted within 1.32 times the cation's usual distance to its three nearest anions, and their means are over the cations. The mean bond length averages each kind of bond's median. The formation energy is from the elements' crystals and molecules, whose runs had their own cutoff and k-meshes, with no correction. The electrons' responses are plain r²SCAN's. The spectrum is of independent electrons on a finer mesh, with the empty bands raised by HSE06's shift. Tauc's line is fitted where α is 30,000 to 200,000 per cm, and no gap is given where it ends well below the cells' lowest transitions. The index is at 633 nm, from ε∞ in a finite field, with that spectrum's dispersion.", "check_against_measurements": {"summary": "Against measurements on dense films and bulk glasses of oxides and oxynitrides, this method's mean error, and its root-mean-square error in a change, were: density 1% low and 5% (45 cases); Young's modulus 18% low and 21% (29 cases); index 1% high and 3% (34 cases); dielectric constant κ 3% low and 37% (76 cases); Tauc gap 13% low and 23% (31 cases, and 1 with no value). Over amorphous materials of all sorts, they were 1% high and 2% for 50 bond lengths, and 1% high and 13% for 53 coordination numbers. No formation energy or thermal conductivity was compared.", "properties": {"density": {"bar": "met", "least_change_taken_as_resolved": "12%"}, "Young's modulus": {"bar": "missed, with an error in a change of 21% (23% among films), against a bar of 11% and 64% for predicting no change", "least_change_taken_as_resolved": "26%"}, "refractive index": {"bar": "missed, with an error in a change of 4.1% among films, against a bar of 3.5% and 19% for predicting no change", "least_change_taken_as_resolved": "7%"}, "dielectric constant κ": {"bar": "missed, with an error in a change of 37% (45% among films), against a bar of 15% and 90% for predicting no change", "least_change_taken_as_resolved": "45%"}, "Tauc gap": {"bar": "missed, with an error in a change of 23%, against a bar of 9% and 39% for predicting no change", "least_change_taken_as_resolved": "26%"}, "mean bond length": {"bar": "missed, with an error in a change of 2.7% among films, against a bar of 2% and 22% for predicting no change", "least_change_taken_as_resolved": "4%"}, "mean coordination number": {"bar": "missed, with an error in a change of 13% (15% among films), against a bar of 10% and 69% for predicting no change", "least_change_taken_as_resolved": "17%"}}}, "atoms_in_the_cell": {"Al": 26, "Ge": 8, "O": 61, "Si": 3}, "density_g_per_cm3": 3.548, "youngs_modulus_gpa": 140.723, "mean_coordination": 4.757, "mean_bond_length_angstrom": 1.822, "formation_energy_ev_per_atom": -2.813, "static_dielectric_constant": 8.043, "refractive_index": 1.698, "tauc_gap_ev": 4.657, "bulk_modulus_gpa": 114.571, "shear_modulus_gpa": 54.321, "electronic_dielectric_constant": 2.836, "hse06_gap_between_levels_at_gamma_ev": 4.964, "failures": [], "structure_from_the_learned_potential": {"cubic_cell_side_angstrom": 10.353, "positions_angstrom": {"Al": [[9.26, 2.048, 8.41], [3.402, 3.375, 8.151], [7.961, 1.825, 2.701], [2.124, 5.806, 7.95], [10.048, 7.325, 6.846], [4.591, 0.965, 8.434], [2.553, 1.966, 4.999], [2.821, 4.884, 0.452], [4.788, 10.172, 5.383], [8.94, 9.75, 2.653], [9.293, 5.424, 8.734], [6.093, 9.29, 2.727], [6.639, 3.83, 8.039], [0.847, 0.586, 2.1], [7.743, 7.647, 1.097], [8.759, 6.237, 3.937], [5.466, 5.927, 3.908], [2.504, 8.593, 9.746], [5.771, 2.421, 5.335], [9.776, 0.699, 5.728], [7.249, 7.054, 7.922], [2.541, 7.284, 5.181], [0.064, 5.066, 1.579], [4.687, 6.231, 8.704], [7.227, 10.306, 7.243], [1.085, 7.617, 1.861]], "Ge": [[7.677, 8.379, 4.975], [3.426, 4.626, 5.6], [3.644, 8.284, 2.646], [8.286, 3.353, 0.217], [9.626, 8.416, 9.598], [5.597, 9.151, 9.767], [2.259, 9.672, 6.657], [5.931, 4.963, 1.084]], "O": [[8.77, 0.777, 7.279], [1.977, 5.741, 6.08], [7.272, 2.411, 4.221], [5.739, 7.741, 8.757], [9.844, 6.482, 2.47], [5.158, 2.716, 8.132], [8.631, 1.754, 10.013], [6.119, 9.207, 4.552], [7.255, 8.559, 6.798], [9.578, 1.091, 2.574], [7.175, 3.327, 6.388], [6.6, 3.861, 10.131], [1.926, 1.563, 3.164], [3.074, 7.182, 8.74], [8.769, 9.086, 0.623], [9.534, 4.691, 0.071], [2.194, 7.542, 3.426], [2.796, 3.061, 6.495], [0.533, 3.615, 2.346], [4.007, 9.795, 9.696], [6.264, 0.131, 8.782], [4.369, 9.85, 2.762], [4.013, 6.243, 4.907], [8.62, 6.216, 7.244], [0.804, 8.062, 10.305], [1.58, 5.893, 1.177], [7.221, 0.287, 2.403], [7.245, 6.034, 1.365], [8.522, 3.736, 8.417], [0.381, 9.238, 2.438], [5.349, 4.648, 2.658], [9.623, 2.405, 5.478], [6.216, 8.648, 0.919], [2.791, 8.22, 1.124], [5.122, 7.377, 2.824], [9.329, 7.461, 5.136], [2.291, 4.415, 9.182], [1.774, 9.877, 8.507], [3.014, 3.5, 1.478], [0.611, 1.947, 8.458], [3.869, 0.097, 7.058], [9.65, 8.751, 7.923], [1.326, 8.148, 6.342], [3.407, 8.919, 5.358], [3.095, 1.8, 9.036], [7.887, 8.28, 2.87], [3.862, 5.095, 7.533], [8.811, 9.929, 4.716], [5.063, 4.056, 5.193], [4.252, 1.443, 4.799], [4.51, 5.522, 0.056], [8.835, 4.618, 4.478], [2.519, 3.668, 4.182], [1.36, 0.704, 0.435], [7.039, 6.597, 4.549], [1.328, 0.617, 5.776], [6.272, 5.555, 8.113], [6.139, 0.821, 6.221], [7.998, 3.352, 1.905], [8.366, 7.047, 9.583], [0.44, 6.202, 8.188]], "Si": [[8.32, 3.306, 5.188], [1.648, 1.057, 9.265], [2.03, 3.173, 2.692]]}}, "structure_relaxed_by_dft": {"cubic_cell_side_angstrom": 10.312, "positions_angstrom": {"Al": [[9.231, 2.045, 8.356], [3.384, 3.361, 8.122], [7.916, 1.799, 2.679], [2.106, 5.791, 7.921], [10.008, 7.295, 6.808], [4.584, 0.966, 8.416], [2.534, 1.96, 4.984], [2.818, 4.859, 0.451], [4.773, 10.139, 5.354], [8.907, 9.697, 2.629], [9.257, 5.404, 8.7], [6.062, 9.219, 2.72], [6.61, 3.821, 7.996], [0.849, 0.58, 2.109], [7.73, 7.59, 1.095], [8.701, 6.235, 3.887], [5.439, 5.867, 3.933], [2.499, 8.567, 9.71], [5.758, 2.419, 5.308], [9.747, 0.704, 5.687], [7.212, 7.028, 7.878], [2.509, 7.259, 5.165], [0.064, 5.044, 1.57], [4.667, 6.217, 8.662], [7.206, 10.269, 7.213], [1.08, 7.583, 1.848]], "Ge": [[7.649, 8.346, 4.958], [3.4, 4.613, 5.587], [3.624, 8.238, 2.65], [8.251, 3.327, 0.198], [9.586, 8.398, 9.557], [5.584, 9.121, 9.746], [2.259, 9.635, 6.638], [5.911, 4.924, 1.094]], "O": [[8.744, 0.784, 7.228], [1.931, 5.719, 6.062], [7.247, 2.397, 4.197], [5.718, 7.714, 8.728], [9.795, 6.477, 2.424], [5.14, 2.712, 8.091], [8.595, 1.719, 9.953], [6.087, 9.168, 4.539], [7.215, 8.525, 6.778], [9.537, 1.087, 2.561], [7.16, 3.322, 6.353], [6.569, 3.851, 10.064], [1.926, 1.551, 3.168], [3.063, 7.169, 8.692], [8.735, 9.054, 0.641], [9.5, 4.67, 0.068], [2.162, 7.49, 3.415], [2.773, 3.042, 6.472], [0.531, 3.591, 2.332], [3.993, 9.769, 9.668], [6.257, 0.14, 8.755], [4.349, 9.809, 2.749], [3.984, 6.232, 4.908], [8.586, 6.187, 7.211], [0.802, 8.032, 10.265], [1.584, 5.862, 1.178], [7.184, 0.261, 2.395], [7.236, 5.981, 1.395], [8.49, 3.723, 8.381], [0.389, 9.197, 2.435], [5.309, 4.604, 2.661], [9.609, 2.412, 5.442], [6.198, 8.579, 0.928], [2.786, 8.178, 1.118], [5.103, 7.327, 2.83], [9.301, 7.425, 5.107], [2.274, 4.397, 9.148], [1.764, 9.846, 8.484], [3.018, 3.463, 1.458], [0.621, 1.963, 8.42], [3.868, 0.1, 7.037], [9.59, 8.731, 7.88], [1.314, 8.119, 6.33], [3.386, 8.891, 5.327], [3.093, 1.798, 9.015], [7.862, 8.22, 2.877], [3.833, 5.077, 7.496], [8.78, 9.889, 4.692], [5.056, 4.063, 5.169], [4.238, 1.451, 4.775], [4.493, 5.505, 0.055], [8.804, 4.611, 4.415], [2.511, 3.668, 4.163], [1.352, 0.719, 0.45], [7.0, 6.565, 4.557], [1.322, 0.622, 5.757], [6.233, 5.538, 8.045], [6.121, 0.827, 6.195], [7.927, 3.322, 1.882], [8.321, 7.021, 9.556], [0.434, 6.197, 8.173]], "Si": [[8.3, 3.305, 5.147], [1.643, 1.065, 9.239], [2.033, 3.156, 2.678]]}}, "run_times": ["melt and quench on the learned potential PET-MAD-S 1.6 (with VASP's single points, to correct its pressure), 6 runs (98 to 103 atoms): 5,734 to 7,429 s each on 4 vCPUs (AMD EPYC, Intel Xeon).", "r²SCAN+rVV10 relaxation in VASP, 6 runs (98 to 103 atoms): 320 to 557 s each on 16 vCPUs (AMD EPYC, Intel Xeon).", "r²SCAN response to a field in VASP, 4 runs (98 to 103 atoms): 1,063 to 1,901 s each on 16 vCPUs (AMD EPYC).", "r²SCAN+rVV10 force constants in VASP, 4 runs (98 to 103 atoms): 776 to 1,186 s each on 16 vCPUs (AMD EPYC, Intel Xeon).", "r²SCAN+rVV10 elastic constants in VASP, 6 runs (98 to 103 atoms): 1,210 to 2,593 s each on 16 vCPUs (AMD EPYC, Intel Xeon).", "HSE06 levels in VASP, 4 runs (98 to 103 atoms): 159 to 226 s each on 16 vCPUs (AMD EPYC).", "r²SCAN optical spectrum in VASP, 4 runs (98 to 103 atoms): 566 to 707 s each on 16 vCPUs (AMD EPYC, Intel Xeon)."]}